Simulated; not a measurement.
{"film": "amorphous In–Ga oxide (In:Ga = 1:2)", "defect": "one added H", "method": "Plane-wave PAW DFT in VASP 6.6.1, with the potentials In_d, Ga_d_GW, Zn, O and H, at 450 eV, in a periodic amorphous cell of about 72 metal atoms, made self-consistent at the one k-point (¼, ¼, ¼). Each run begins with a rough one in PBEsol, which in a charged cell gives a BRMIX warning, as it starts from neutral atoms. Every run is a single point at a structure that r²SCAN relaxed in our DFT code, in a cell that a learned potential had quenched. A defect's structure is a minimum from a search about one site. It needn't be the lowest there, nor its charge the stable one. The cell has one defect for about 100 O, and a uniform background cancels any charge. Its O are matched to the perfect film's by the least movement, which also names any vacant site, and a distance from the defect is from the nearest of that site and its H. r²SCAN and LAK are meta-GGAs, and HSE06 is a screened hybrid. A quadrupole coupling, as NMR sees it, is C_Q = eQV_zz/h, where V_zz is the largest principal value in size of the electric field gradient at the nucleus, with the atoms at rest and no spin. η is that tensor's asymmetry, from 0 to 1, and near 1 the sign of C_Q means little. Q is 2.85783 for ²H, −25.58 for ¹⁷O, 772 for ¹¹⁵In, 107 for ⁷¹Ga and 122 for ⁶⁷Zn, in mb (Pyykkö, Mol. Phys. 116, 1328, 2018), the last good to 8%. The cores are frozen, so their polarisation is left out. The atoms described are any H, any hydroxyl's O, the nearest metal to any H on metal and, where electrons are trapped, the nearby metal or pair of metals whose spheres gain most s electrons in r²SCAN. Beside an H, those must also match the metals that hold the electrons in our DFT code. If that leaves no O or no metal, the most changed one is added, which is that within 4 Å whose 1s level the defect moves most, up or down. In, Ga and Zn count as bonded to O within 2.65, 2.35 and 2.5 Å, and to H within 2.45, 2.2 and 2.25, and H to O within 1.3.", "film's_making": "The film is modelled by 8 cubic, periodic and stoichiometric cells of 180 atoms, with no surface and no hydrogen of their own. A learned potential cooled each from a melt, at 10 K/ps from 1,900 to 700 K, at no pressure. r²SCAN relaxed the cells to zero pressure, though a cube keeps a shear stress of about 1 GPa, and aged them: it put a vacancy (neutral, and +2) or a proton at each O, or a hydride beside each metal atom, relaxed, undid that and relaxed again, and kept any form that was over 0.04 eV lower with no O–O or metal–metal bond. A wider search can still find lower ones. A sputtered or ALD film isn't made so, and its structure may differ.", "known_errors": "Against PySCF's r²SCAN with all electrons in 11 small molecules, the gradients at In, Ga and Zn were on average 10 to 12% too small with the usual potentials, and 2 to 4% with semicore ones, which free the next s and p shells. With either they were about 4% too small at O, and 3% too large at H. In four cells of amorphous InGaZnO₄, semicore potentials raised In's by 10%, Ga's by 9% and Zn's by 4%. No value here is corrected for that. In five defects' cells with the usual potentials, a cutoff of 600 eV or four k-points moved an element's in r²SCAN by under 1% on average. No larger cell was tried, and no second code has repeated a film.", "lab_check": "Against seven measured couplings of Zn, Ga and O in crystalline oxides and hydroxides, r²SCAN's median miss was 20%, which misses our bar of 15%, LAK's 20% and HSE06's 18%. r²SCAN's were 20 to 26% too small at three Ga, 43% at the one Zn, and up to 17% too large at three O. With semicore potentials, which we tried afterwards, its median miss was 18%. We found none at In or H, or in a film.", "series": "Quadrupole couplings: added H atoms in amorphous In–Ga oxide (In:Ga = 1:2)", "cell": {"name": "cell 8, site 95", "atoms_with_no_defect": "In24 Ga48 O108", "side_Å": 13.18, "film's_density_g/cm³": 5.82}, "charge": "−1", "hydrogen_is": "a hydroxyl", "atoms_within_4_Å_of_the_defect_or_described_below,_by_their_numbers_in_this_cell,_xyz_in_Å": "H 180: 0.00 0.00 0.00; O 95: 0.10 0.00 -0.97; O 83: -0.07 1.65 1.55; Ga 37: 0.41 1.77 -1.53; O 144: -0.43 -1.48 1.82; Ga 46: -1.49 -1.93 0.44; Ga 63: 1.69 1.78 1.27; O 151: 2.52 0.15 1.27; O 126: -2.78 -0.71 -0.04; In 17: 0.88 -1.65 -2.21; O 103: -0.67 -2.63 -1.10; O 146: 1.94 2.17 -0.58; O 104: -1.02 2.75 -0.96; In 3: 1.66 -1.78 2.09; Ga 70: -1.23 2.85 0.90; Ga 36: 3.23 -0.47 -0.34; O 123: 2.53 -2.21 0.18; O 133: 2.74 -0.65 -2.10; In 16: -2.97 -0.50 -2.15; O 86: 0.63 1.63 -3.30; Ga 28: -3.81 0.77 0.62; Ga 41: -1.82 0.17 -4.42", "about_this_form": ["A wider search in r²SCAN has since found a lower form at this site and charge.", "Its H is bonded as at charge +1, and metals nearby trap the two further electrons. Except in Ga-rich films with no In, such forms nearly always lie over their site's form at +1 in HSE06, even with the Fermi level at the conduction edge.", "The film doesn't go back once this defect is undone, so its changes include a lasting rearrangement."], "nuclei": [{"nucleus": "²H of atom 180", "is": "a hydroxyl's H", "neighbours_(and_how_many_O_each_metal_has)": "nearest O at 0.975 and 2.26 Å; its O has Ga at 1.88 Å (4 O), In at 2.21 Å (5 O)", "C_Q_MHz": {"r²SCAN": 0.266, "LAK": 0.266, "HSE06": 0.268}, "η": {"r²SCAN": 0.07, "LAK": 0.08, "HSE06": 0.07}}, {"nucleus": "¹⁷O of atom 95", "is": "a hydroxyl's O", "neighbours_(and_how_many_O_each_metal_has)": "Ga at 1.88 Å (4 O), In at 2.21 Å (5 O); H at 0.975 Å", "from_the_defect_Å": 0.97, "in_the_perfect_film": "Ga at 1.82 Å (5 O), In at 2.10 Å (5 O), In at 2.21 Å (5 O)", "moved_from_there_Å": 2.5, "in_the_perfect_film_in_r²SCAN": {"C_Q_MHz": 5.27, "η": 0.48}, "C_Q_MHz": {"r²SCAN": -6.89, "LAK": -7.11, "HSE06": 6.9}, "η": {"r²SCAN": 0.97, "LAK": 0.87, "HSE06": 1.0}}, {"nucleus": "⁷¹Ga of atom 41", "is": "a metal with a share of the trapped electrons", "neighbours": "O at 1.86, 2.02 and 2.02 Å; nearest metal In at 2.64 Å", "from_the_defect_Å": 4.79, "in_the_perfect_film": "O at 1.82, 1.85, 1.91, 2.12 and 2.16 Å; nearest metal Ga at 2.88 Å", "moved_from_there_Å": 0.19, "s_electrons_gained_in_r²SCAN": 0.13, "in_the_perfect_film_in_r²SCAN": {"C_Q_MHz": -27.0, "η": 0.73}, "C_Q_MHz": {"r²SCAN": -37.2, "LAK": -39.0, "HSE06": -38.4}, "η": {"r²SCAN": 0.08, "LAK": 0.08, "HSE06": 0.08}}, {"nucleus": "¹¹⁵In of atom 16", "is": "a metal with a share of the trapped electrons", "neighbours": "O at 2.12, 2.15, 2.22 and 2.25 Å; nearest metal Ga at 2.64 Å", "from_the_defect_Å": 3.7, "in_the_perfect_film": "O at 2.07, 2.08, 2.10, 2.14 and 2.21 Å; nearest metal Ga at 2.97 Å", "moved_from_there_Å": 0.55, "s_electrons_gained_in_r²SCAN": 0.1, "in_the_perfect_film_in_r²SCAN": {"C_Q_MHz": -187, "η": 0.95}, "C_Q_MHz": {"r²SCAN": -254, "LAK": -264, "HSE06": -273}, "η": {"r²SCAN": 0.15, "LAK": 0.14, "HSE06": 0.15}}], "other_atoms_within_4_Å": {"columns": "the atom (and its neighbours), its distance from the defect in Å, C_Q in MHz in the perfect film in r²SCAN, the same here in r²SCAN, LAK and HSE06, and η here in r²SCAN", "rows": ["O 83 (Ga2) 2.26 -5.05 -5.14 -4.84 -5.32 0.66", "Ga 37 (4 O) 2.38 21.9 13.8 14.0 14.5 0.74", "O 144 (In2Ga) 2.38 5.71 5.49 5.13 5.67 0.41", "Ga 46 (4 O) 2.48 -17.9 -14.6 -14.7 -15.2 0.99", "Ga 63 (4 O) 2.76 22.5 19.4 19.5 20.2 0.49", "O 151 (InGa2, was InGa3) 2.82 3.13 4.09 3.90 4.23 0.79", "O 126 (InGa2) 2.86 5.56 5.42 4.99 5.67 0.34", "In 17 (5 O) 2.89 173 152 150 158 0.67", "O 103 (In2Ga) 2.93 5.43 5.27 4.86 5.56 0.16", "O 146 (InGa2) 2.97 4.74 4.62 4.31 4.80 0.19", "O 104 (InGa2) 3.09 5.66 5.24 4.82 5.49 0.60", "In 3 (6 O) 3.21 282 243 240 257 0.54", "Ga 70 (4 O) 3.23 -17.1 -13.6 -13.6 -14.4 0.65", "Ga 36 (4 O) 3.28 12.3 34.3 34.4 35.5 0.57", "O 123 (InGa2) 3.36 6.13 4.83 4.54 5.02 0.20", "O 133 (InGa2) 3.51 5.19 4.46 4.10 4.70 0.25", "O 86 (InGa2) 3.73 4.75 4.80 4.48 5.00 0.73", "Ga 28 (5 O) 3.93 16.8 9.8 9.8 10.0 0.76"]}, "run_times": ["r²SCAN ground state, with core levels and field gradients, in VASP, 2 runs (180 to 181 atoms): 716 to 852 s each on 16 vCPUs (AMD EPYC).", "LAK ground state, with core levels and field gradients, in VASP (181 atoms): 774 s on 16 vCPUs (Intel Xeon).", "HSE06 ground state, with core levels and field gradients, in VASP (181 atoms): 2,682 s on 16 vCPUs (Intel Xeon)."]}